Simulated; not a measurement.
{"formula": "Ta5B6", "space_group": "Cmmm", "property": "dilute substitutional solute", "of": {"solute": "Bi"}, "method": {"name": "r²SCAN supercell, relaxed in a fixed cell and corrected for its strain", "program": "dft", "known_error": "In pure non-magnetic metals, plain r²SCAN missed 22 measured heats of solution by 0.13 eV on average and up to 0.5, 32 changes of volume by 0.6 Å³ and up to 3.8, with transition metals' the worst, and 18 bindings with a vacancy by 0.07 eV and up to 0.2, and all three heats at saturation were 0.3 to 0.7 eV too high; no compound was checked."}, "notes": ["One atom of Bi took the place of one of Ta or B in a supercell of 99 atoms that repeats every 9.4 Å, and the atoms were relaxed in the fixed cell. Each of six unlike sites was calculated.", "An element's sites are numbered in the order in which the structure lists them.", "The values leave out spin–orbit coupling."], "structure": {"cell": {"a": 3.142, "b": 22.657, "c": 3.288}, "sites": [["Ta", "2a", 0, 0, 0], ["Ta", "4i", 0, 0.3857, 0], ["Ta", "4j", 0, 0.1943, 0.5], ["B", "4i", 0, 0.2733, 0], ["B", "4j", 0, 0.0825, 0.5], ["B", "4j", 0, 0.4604, 0.5]], "relaxed_in": "r²SCAN", "starting_structure": "a measured one from the Crystallography Open Database"}, "values": {"replaces": "Ta", "site": ["Ta", "4j", 0, 0.1943, 0.5], "heat_of_solution_from_its_element_eV": 6.92, "chemical_potential_of_the_replaced_atom_for_that_heat_from_its_element_eV": -1.31, "heat_of_solution_at_saturation_eV": 6.92, "change_of_volume_Å3_per_solute_atom": 8.4}, "ground_state": {"method": "r²SCAN", "program": "dft", "energy_above_hull_meV_per_atom": 0, "magnetic_order": "none"}, "notes_on_the_results": {"notes": ["Its heat of solution on Ta3 is 6.92 eV, counted from rhombohedral Bi (space group R-3m). That is for the growth of the host that favours the solute most, with a chemical potential, counted from the element at 0 K, of −1.31 eV for Ta, in equilibrium with solid Ta₃B₄ from the Materials Project. The heat would be 6.95 eV on Ta2, 7.99 eV on Ta1, 10.07 eV on B1, 10.82 eV on B2 and 12.36 eV on B3, in the growth that favours each. So those differences needn't be site preferences. The Bi prefers the site of Ta3 to that of B1 by 3.17 eV where the host is grown poorest in Ta, and the site of Ta3 to that of B1 by 3.11 eV where it is poorest in B. None of the compounds of Bi that were calculated would form first in that growth, so the heat at saturation is the same. The higher the heat at saturation, the less dissolves.", "With the Bi on Ta3, relaxing moves the nearest atoms: 7 B by 0.13 Å outwards on average. The Bi ends 0.11 Å off the site, and as nearest neighbours has 7 B at 2.55 to 2.62 Å and 6 Ta at 2.87 to 3.05 Å. By the cell's stress and the host's bulk modulus, each atom of Bi would swell the crystal by 8.4 Å³, or 79% of a mean atom's volume. For the fixed cell's strain, 0.04 eV has been taken off its energy there. For a large misfit, larger cells changed the heats by up to 0.2 eV in our three tests, and may change them by more. This state has no moments, and no run started with one on the solute.", "On Ta2 the Bi would change the volume by +9.2 Å³, and has 7 B at 2.51 to 2.61 Å and 4 Ta at 2.82 Å. On Ta1 it would change the volume by +11.5 Å³, and has 12 B at 2.53 to 2.60 Å. On B1 it would change the volume by +22.0 Å³, and has 2 B at 2.27 Å and 7 Ta at 2.59 to 2.67 Å. On B2 it would change the volume by +22.4 Å³, and has 2 B at 2.21 Å and 5 Ta at 2.59 Å.", "No site between the atoms was calculated. Each cell was relaxed again after the Bi had been pushed 0.3 Å off its place, so that no symmetry could hold it. That gained no more than 0.02 eV. A lower form may still have been missed. Zero-point motion and the entropy of vibrations are left out."]}, "run_times": {"this_property": ["Choice of a supercell: 3 s on 16 vCPUs (AMD EPYC).", "r²SCAN single point, 15 runs: from 28 s (11 atoms, 1,296 k-points) to 3.0 min (99 atoms, 144 k-points) on 16 vCPUs (AMD EPYC), summing to 25 min.", "r²SCAN relaxation in a fixed cell, 18 runs (99 atoms, 3×3×3 k-mesh): from 32 s to 2.4 min (both of those: 5 steps) on 16 vCPUs (AMD EPYC), summing to 24 min.", "Together these used 13 vCPU-hours.", "Its runs, timed or not, include those on the perfect crystal, but not any shared ones behind its elements' energies and its competing phases."]}}